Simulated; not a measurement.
{"formula": "V4GaAl", "space_group": "P4/mmm", "property": "phonon-limited electrical resistivity", "method": {"name": "An attempt at harmonic phonons and their coupling to the electrons by linear response in r²SCAN, without spin–orbit coupling, and then at the Boltzmann equation, whose result our own script scales to the converged plasma energy", "program": "dft", "known_error": "In our tests it gave 0.35 to 1.6 times the measured resistivities of 37 compounds, and typically 0.85 times."}, "notes": ["Ga and Al are ordered here on sites with like surroundings, over which a real sample may mix them at random. The resistivity is the ordered model's. Scattering by disorder is left out, and can far outweigh the phonons', so the disordered alloy's may be many times higher.", "Spin fluctuations are left out, and if they are strong here they would add to the resistivity."], "caution": "Some of these results are doubtful; see the notes after them.", "values": {"resistivity_300K_microohm_cm": null}, "structure": {"cell": {"a": 3.138, "c": 8.552}, "sites": [["V", "2g", 0, 0, 0.319], ["V", "2h", 0.5, 0.5, 0.175], ["Ga", "1a", 0, 0, 0], ["Al", "1d", 0.5, 0.5, 0.5]], "relaxed_in": "r²SCAN", "starting_structure": "a calculated one from the Open Quantum Materials Database"}, "ground_state": {"method": "r²SCAN", "program": "dft", "energy_above_hull_meV_per_atom": 51, "magnetic_order": "antiferromagnetic"}, "notes_on_the_results": {"notes": ["No value is given. The ground state has moments, which a run in PBEsol didn't keep, and this calculation is of the crystal without them.", "The run's numbers follow all the same. They may be far off.", "The DFT code relaxed the crystal again in r²SCAN, where its volume is 1.3% smaller. Linear response gave its harmonic phonons and their coupling to the electrons, on a mesh that stands for a supercell 12 Å wide. The electrons' smearing of 0.4 eV, with which the phonons were calculated, can hide a weak charge-density wave. For the sums over the Fermi surface, the phonons and their coupling were interpolated onto a much denser mesh.", "By the Boltzmann equation, phonons give a perfect crystal 30.1 μΩ cm at 300 K, as the inverse of its mean conductivity. It is 21.8 in the plane of a and b, and 126 along c.", "Carriers, in r²SCAN: a plasma energy of 4.04 eV, 0.79 states per eV per atom at the Fermi level, and a root mean square speed of 0.33 × 10⁶ m/s. The plasma energy is a root mean square over directions. It is 4.73 in the plane of a and b, and 2.06 along c. The density of states is averaged over much less than 0.1 eV, and a mean over that range differs from it.", "Scattering: λ = 0.44, and λ_tr = 0.45 with each collision counted by how much it turns the current. Half of λ_tr comes from phonons under 27.0 meV. The lifetime, by Drude's formula, is 9.95 fs.", "In μΩ cm, the resistivity is 1207 λ_tr over the square of the plasma energy in eV, times 0.91 for how fully 300 K excites the phonons, and times 0.98 for the rest: the current favours the states that scatter least, and the bands change within kT of the Fermi level. With only the temperature and the phonons' excitation changed, as in Ziman's formula, it rises by 0.391% per K at 300 K, and falls to 3.09 μΩ cm at 77 K, where that formula errs high. Half of the resistivity at 77 K comes from phonons under 18.2 meV.", "The mean free path, weighted by the current, is 3.66 nm. A square wire 8 nm wide along a, the best of three directions at right angles, would have 29.0 μΩ cm, if its walls scatter every electron diffusely. Wires in other directions may differ: in our two tests on cubic metals, they gave up to 7% more in NiAl, and about twice as much in ReO₃.", "By Drude's formula, the resistivity is scaled from the plasma energy on the Fermi surface's mesh to the converged one. The mean free path isn't scaled, and its change with the mesh isn't given. With an eighth of the points on the mesh for the Fermi surface, the resistivity comes out within 1%, and the wire's differs by under 1%. The full mesh's density of states is within 3% of the converged one. The phonons' own mesh wasn't refined. At q = (0, 0, 0.5), q = (0.5, 0, 0.5) and q = (0.5, 0.5, 0.5) in the reciprocal axes of the cell that is given, where a distortion would double the primitive cell, the phonons are merely interpolated, so an instability there could be missed.", "The remaining notes are on the crystal's structure and ground state.", "DFT often gives a metal weak moments that the real one lacks, so this one's may not be real."]}, "run_times": {"this_property": ["r²SCAN single point, 2 runs (6 atoms): 6 s (100 k-points) and 13 s (968 k-points) on 4 vCPUs (Intel Xeon).", "r²SCAN relaxation (6 atoms, 432 k-points, 6 steps): 18 s on 4 vCPUs (Intel Xeon).", "r²SCAN DFPT electron–phonon coupling with its ground state, Boltzmann resistivity and Eliashberg equations (6 atoms, 432 k-points, 16-point q-mesh, 8,192-point fine k- and q-mesh): 29 min on 16 vCPUs (Intel Xeon).", "Together these used 7.7 vCPU-hours."]}}